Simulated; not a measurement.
{"formula": "RuRh4Pt5", "space_group": "P4/mmm", "property": "relaxed structure and formation energy", "method": {"name": "r²SCAN", "program": "dft", "known_error": "On alloys and other crystals with few anions or none in our tests, it missed measured formation enthalpies by 0.05 eV per atom and volumes by 1.5% on average. Its competing phases and elements may have used any of our builds. Put on one zero, their energies agreed within 0.13 meV per atom in nine of ten, but about one magnetic run in fifty ended in another state."}, "notes": ["A learned potential took the relaxation's first steps, and DFT finished it. No distortion of lower symmetry was looked for, except any that an order of spins or orbitals brings, so the crystal may be unstable against one.", "The hull is built from a list of measured and predicted phases of these elements, in the same method. Most of those were relaxed by a learned potential and then loosely by DFT, which in a few left the potential's cell as it was.", "In our tests the cohesive energies of 22 transition metals missed by 0.4 eV per atom on average, and a compound carries its elements' errors in proportion.", "The states at the Fermi level are averaged over about 0.1 eV.", "A label such as Rh1 counts that element's sites, in the structure's order.", "The formation energy is relative to hcp Ru, fcc Rh and fcc Pt.", "Our list of phases has no other structure of this formula, so none was compared.", "The calculation leaves out spin–orbit coupling, which is strong on Rh, and can change or remove the moments, and with them the order and any gap."], "caution": "Some of these results are doubtful; see the notes after them.", "structure": {"cell": {"a": 2.733, "c": 19.388}, "sites": [["Ru", "1a", 0, 0, 0], ["Rh", "2g", 0, 0, 0.2001], ["Rh", "2g", 0, 0, 0.3997], ["Pt", "1d", 0.5, 0.5, 0.5], ["Pt", "2h", 0.5, 0.5, 0.0981], ["Pt", "2h", 0.5, 0.5, 0.2998]], "relaxed_in": "r²SCAN", "before_relaxation": {"source": "a calculated one from the Alexandria database", "space_group": "P4/mmm", "cell": {"a": 2.761, "c": 19.496}, "sites": [["Ru", "1a", 0, 0, 0], ["Rh", "2g", 0, 0, 0.1997], ["Rh", "2g", 0, 0, 0.3998], ["Pt", "1d", 0.5, 0.5, 0.5], ["Pt", "2h", 0.5, 0.5, 0.0979], ["Pt", "2h", 0.5, 0.5, 0.2998]]}}, "values": {"formation_energy_eV_per_atom": -0.009, "energy_above_hull_meV_per_atom": 26, "cohesive_energy_eV_per_atom": 5.65, "band_gap_eV": 0.0, "states_at_fermi_level_per_eV_per_atom": 1.5, "unenhanced_sommerfeld_coefficient_mJ_per_K2_per_mol_of_atoms": 3.54, "density_g_per_cm3": 17.06, "volume_Å3_per_atom": 14.48, "magnetic_order": "ferromagnetic", "kind_of_order_is_decided_in_this_method": false, "dimensions_of_bonding": 3, "is_polar": false, "nearest_neighbours_Å": {"Ru–Pt": 2.71, "Pt–Pt": 2.73, "Rh–Rh": 2.73}, "neighbours": {"Ru": "8 Pt at 2.71 Å and 4 Ru at 2.73 Å [cuboctahedron]", "Rh1": "4 Rh at 2.73 Å and 8 Pt (4 at 2.73 and 4 at 2.76 Å) [cuboctahedron]", "Rh2": "4 Rh at 2.73 Å and 8 Pt at 2.74 Å [cuboctahedron]", "Pt1": "4 Pt at 2.73 Å and 8 Rh at 2.74 Å [cuboctahedron]", "Pt2": "4 Ru at 2.71 Å, 4 Pt at 2.73 Å and 4 Rh at 2.76 Å [cuboctahedron]", "Pt3": "4 Pt at 2.73 Å and 8 Rh (4 at 2.73 and 4 at 2.74 Å) [cuboctahedron]"}, "shortest_distances_of_other_pairs_Å": {"Ru–Rh": 3.88}, "lowest_mixture_of_other_formulas": [{"formula": "RhPt2", "space_group": "Immm", "share_of_atoms": 0.4, "formation_energy_eV_per_atom": -0.028, "structure_is_from": "Alexandria"}, {"formula": "Ru3Rh5Pt4", "space_group": "Pmm2", "share_of_atoms": 0.4, "formation_energy_eV_per_atom": -0.043, "structure_is_from": "our own calculations"}, {"formula": "RhPt", "space_group": "I4_1/amd", "share_of_atoms": 0.2, "formation_energy_eV_per_atom": -0.029, "structure_is_from": "Alexandria"}], "energy_above_that_mixture_meV_per_atom": 26}, "notes_on_the_results": {"notes": ["The magnetic order is undecided, since the lowest states are too close to rank with confidence. DFT often gives a metal weak moments that the real one lacks, so this one's may not be real.", "Its bands and formation energy have no values with spin–orbit coupling, since the further runs for that didn't find the crystal's magnetic state again. Those runs have no gap, with the coupling or without it."]}, "run_times": {"relaxation_and_ground_state": ["The learned potential PET-MAD, first guess at the structure, which DFT may not use (10 atoms): 14 s on 4 vCPUs (AMD EPYC).", "r²SCAN single point, 25 runs: from 9 s (10 atoms, 242 k-points, light settings) to 3.2 min (20 atoms, 121 k-points, spin-polarised, light settings) on 4 vCPUs (AMD EPYC), summing to 18 min.", "r²SCAN single point, 2 runs (10 atoms, 676 k-points, spin-polarised): 13 to 31 s each on 16 vCPUs (AMD EPYC).", "r²SCAN relaxation, 2 runs (10 atoms): 13 s (676 k-points, 4 steps) and 30 s (256 k-points, spin-polarised, 5 steps) on 16 vCPUs (AMD EPYC).", "r²SCAN single point, 12 runs (20 atoms, spin-polarised, light settings): from 63 s (162 k-points) to 2.3 min (128 k-points) on 16 vCPUs (AMD EPYC), summing to 20 min.", "r²SCAN single point with band energies (10 atoms, 676 k-points, bands at 177 k-points, spin-polarised): 29 s on 16 vCPUs (AMD EPYC).", "r²SCAN single point with density of states, 2 runs (10 atoms, 162 k-points, 1,296-point k-mesh for the density of states, spin-polarised): 19 to 23 s each on 16 vCPUs (AMD EPYC).", "r²SCAN+SOC single point with density of states (10 atoms, 162 k-points, 1,296-point k-mesh for the density of states): 56 s on 16 vCPUs (AMD EPYC).", "Together these used 7.5 vCPU-hours."]}}